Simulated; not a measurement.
{"formula": "CaAuAl", "space_group": "P4/nmm", "property": "electric field gradients and quadrupole couplings", "method": {"name": "r²SCAN", "program": "dft", "known_error": "These runs use's own PAW data, which differ from the ground state's."}, "notes": ["The gradients are for atoms at rest. Vzz is the tensor's principal value of largest size. A coupling is the size of eQVzz/h, for the isotope's tabulated quadrupole moment Q (Stone, IAEA, INDC(NDS)-0833, 2021).", "Spin–orbit coupling is left out, which can move the gradients at and beside Au. In our tests it moved some heavy elements' by next to nothing, and Bi's in Bi₂Se₃ by over half."], "caution": "Some of these results are doubtful; see the notes after them.", "structure": {"origin_choice": 2, "cell": {"a": 4.341, "c": 7.052}, "sites": [["Ca", "2c", 0.25, 0.25, 0.3479], ["Au", "2c", 0.25, 0.25, 0.795], ["Al", "2a", 0.75, 0.25, 0]], "relaxed_in": "r²SCAN", "starting_structure": "a calculated one from the Alexandria database"}, "values": {"sites": {"Ca": {"Vzz_1e21_V_per_m2": 0.3, "asymmetry": 0.0, "isotope": "43Ca", "quadrupole_coupling_size_MHz": 0.292, "highest_NQR_line_MHz": 0.063}, "Au": {"Vzz_1e21_V_per_m2": 3.26, "asymmetry": 0.0, "Vzz_axis": "along c", "isotope": "197Au", "quadrupole_coupling_size_MHz": 43.2, "highest_NQR_line_MHz": 21.6}, "Al": {"Vzz_1e21_V_per_m2": 0.05, "asymmetry": 0.0, "isotope": "27Al", "quadrupole_coupling_size_MHz": 0.173, "highest_NQR_line_MHz": 0.052}}}, "ground_state": {"method": "r²SCAN", "program": "dft", "energy_above_hull_meV_per_atom": 38, "magnetic_order": "none"}, "notes_on_the_results": {"notes": ["By Löwdin's projections in the DFT code, Au's d orbitals hold 9.58 electrons, and dxy + dx²−y² − (dxz + dyz)/2 − dz² is −0.03, with z along the axis of Vzz. These counts move charge from anions to cations, so they compare only between sites with like neighbours, and to about 0.03 electron. A positive imbalance makes Vzz more positive, but uneven p orbitals, which aren't counted, often outweigh it.", "The gradient at Au is less sure than the known error says. Those of linear gold(I) were 11 to 38% too small, and those of square-planar gold(III) up to 1.9 mm/s off, most of all where the measured one is near zero.", "At Ca and Al, a coarser mesh of k-points may change the gradient by up to a quarter, or by 0.04 × 10²¹ V/m² where it is small.", "The remaining notes are on the crystal's structure and ground state.", "The crystal lies 38 meV per atom above another structure of this formula, one from the Materials Project in space group Pnma."]}, "run_times": {"this_property": ["r²SCAN single point with electric field gradients (6 atoms, 3,072 k-points): 63 s on 4 vCPUs (Intel Xeon).", "r²SCAN single point with electric field gradients on a coarser k-mesh as a check (6 atoms, 1,440 k-points): 24 s on 4 vCPUs (Intel Xeon).", "r²SCAN single point (6 atoms, 640 k-points): 6 s on 4 vCPUs (AMD EPYC).", "Together these used 6.2 vCPU-minutes."]}}